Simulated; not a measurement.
{"formula": "V4Ga2N", "space_group": "I4_1/amd", "property": "relaxed structure and formation energy", "method": {"name": "r²SCAN", "program": "dft", "known_error": "On magnetic metals in our tests, it missed measured formation enthalpies by 0.08 eV per atom and volumes by 2% on average. Its competing phases and elements may have used any of our builds. Put on one zero, their energies agreed within 0.13 meV per atom in nine of ten, but about one magnetic run in fifty ended in another state."}, "notes": ["A learned potential took the relaxation's first steps, and DFT finished it. No distortion of lower symmetry was looked for, except any that an order of spins or orbitals brings, so the crystal may be unstable against one.", "The hull is built from a list of measured and predicted phases of these elements, in the same method. Most of those were relaxed by a learned potential and then loosely by DFT, which in a few left the potential's cell as it was.", "In our tests the cohesive energies of 22 transition metals missed by 0.4 eV per atom on average, and a compound carries its elements' errors in proportion.", "The states at the Fermi level are averaged over about 0.1 eV.", "A label such as V1 counts that element's sites, in the structure's order.", "The formation energy is relative to bcc V, α-Ga and N₂ molecules.", "Our list of phases has no other structure of this formula, so none was compared.", "r²SCAN can give a metal moments that are too large, or that the real one lacks, and can choose the wrong order."], "values": {"formation_energy_eV_per_atom": -0.575, "energy_above_hull_meV_per_atom": 66, "cohesive_energy_eV_per_atom": 4.74, "band_gap_eV": 0.0, "states_at_fermi_level_per_eV_per_atom": 0.45, "unenhanced_sommerfeld_coefficient_mJ_per_K2_per_mol_of_atoms": 1.05, "density_g_per_cm3": 6.68, "volume_Å3_per_atom": 12.69, "magnetic_order": "ferrimagnetic", "kind_of_order_is_decided_in_this_method": true, "net_moment_μB_per_formula_unit": 2.41, "dimensions_of_bonding": 3, "is_polar": false, "nearest_neighbours_Å": {"V–N": 1.98, "V–Ga": 2.65}, "neighbours": {"V1": "2 N at 1.99 Å (174° apart), 4 Ga (2 at 2.65 and 2 at 2.78 Å) and 8 V (2 at 2.74, 4 at 2.82 and 2 at 2.88 Å)", "V2": "1 N at 1.98 Å, 6 V (2 at 2.59, 2 at 2.74 and 2 at 2.88 Å) and 6 Ga (2 at 2.68 and 4 at 2.81 Å)", "Ga": "10 V at 2.65 to 2.81 Å and 2 Ga at 2.78 Å [cuboctahedron]", "N": "6 V (2 at 1.98 and 4 at 1.99 Å) [NV₆ octahedron]"}, "lowest_mixture_of_other_formulas": [{"formula": "VGa", "space_group": "P4/mmm", "share_of_atoms": 0.571, "formation_energy_eV_per_atom": -0.301, "structure_is_by_analogy": true}, {"formula": "V2N", "space_group": "P-31m", "share_of_atoms": 0.429, "formation_energy_eV_per_atom": -1.094, "structure_is_from": "the Materials Project"}], "energy_above_that_mixture_meV_per_atom": 66}, "structure": {"origin_choice": 2, "cell": {"a": 3.973, "c": 22.516}, "sites": [["V", "8e", 0, 0.25, 0.1207], ["V", "8e", 0, 0.25, 0.7869], ["Ga", "8e", 0, 0.25, 0.2931], ["N", "4a", 0, 0.75, 0.125]], "relaxed_in": "r²SCAN", "before_relaxation": {"source": "a calculated one, made by putting other elements into a structure from the Materials Project or the Crystallography Open Database and relaxing it with the learned potential PET-OMat", "space_group": "I4_1/amd", "origin_choice": 2, "cell": {"a": 3.974, "c": 22.501}, "sites": [["V", "8e", 0, 0.25, 0.121], ["V", "8e", 0, 0.25, 0.7871], ["Ga", "8e", 0, 0.25, 0.2933], ["N", "4a", 0, 0.75, 0.125]]}}, "notes_on_the_results": {"notes": ["In its magnetic order, a distortion shifts atoms by up to 0.05 Å, which is averaged out in the structure that is given. Before that averaging, half of V2 has 1 N at 1.95 Å and half has 1 N at 2.01 Å."]}, "run_times": {"relaxation_and_ground_state": ["The learned potential PET-OMat, first guess at the structure, which DFT may not use (14 atoms): 14 s on 4 vCPUs (Intel Xeon).", "r²SCAN single point, 20 runs: from 8 s (14 atoms, 49 k-points, spin-polarised) to 1.9 min (28 atoms, 100 k-points, spin-polarised, light settings) on 4 vCPUs, summing to 13 min.", "r²SCAN single point, 8 runs (spin-polarised): from 8 s (14 atoms, 243 k-points, light settings) to 31 s (14 atoms, 675 k-points) on 16 vCPUs, summing to 2.4 min.", "r²SCAN relaxation, 4 runs (14 atoms, spin-polarised): from 34 s to 2.1 min (both of those: 256 k-points, 6 steps) on 4 vCPUs, summing to 4.2 min.", "r²SCAN single point, 10 runs (14 atoms, 243 k-points, spin-polarised, light settings): 92 s to 21 min each on 4 vCPUs, summing to 48 min.", "r²SCAN single point, 18 runs (14 atoms, 243 k-points, spin-polarised, light settings): 67 s to 4.3 min each on 16 vCPUs, summing to 45 min.", "r²SCAN single point (14 atoms, 243 k-points, spin-polarised, light settings): 61 s on one H100 GPU.", "r²SCAN single point, with its SCF unconverged, 5 runs (14 atoms, 243 k-points, spin-polarised, light settings): 6.2 to 14 min each on 4 vCPUs, summing to 48 min.", "r²SCAN single point with band energies (14 atoms, 675 k-points, bands at 119 k-points, spin-polarised): 29 s on 16 vCPUs (AMD EPYC).", "Together these used 20 vCPU-hours and 61 s of an H100."]}}